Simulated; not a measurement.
{"series": "Core levels after a step on amorphous InGaZnO₄ with 6.9 OH per nm²: first MCl₃ binds at O–H and loses Cl as HCl; and in this step H₂O replaces the grafted group's Cl with OH, releasing HCl", "what_changes": "the central atom M", "about": "These values are gathered from the members' own records, and the series may have further members that aren't given here. A pair of members is compared in the methods that have both. The methods disagree on it if two put it in opposite orders, each by more than any stated margin, and it's otherwise too close to tell if one is within that margin. Signs are counted likewise. A percentage is null where the mean size is within the margin. Agreement between methods doesn't show that they're right.", "quantities": [{"quantity": "O 1s binding energy from the clean face's vacuum level, in eV", "methods_and_checks": ["Plane-wave PAW DFT in VASP 6.6.1, as the difference of total energies with and without a core hole, corrected on a surface for the hole's periodic images. Each functional takes the same structure, which r²SCAN+rVV10 in our DFT code relaxed, mostly from a learned potential's proposal. Each element's binding energies are tied to one measured line, so the functionals' agreement on their size shows little, and it's their changes between members that test them. The runs have a frozen core, and on our test molecules r²SCAN's 2p shifts of Al, Si, P and S were on average 6 to 7% larger than all-electron PySCF's, by up to 0.6 eV, and some metals' were off by as large a share or more. A small shift whose initial- and final-state parts nearly cancel can be off by a larger one. A member with unlike atoms of an element gives the sort that its note names. Unless the quantity names an element, that atom can be of another element from one member to the next, as the one that binds comes first. Outside metals each face has its own zero, its vacuum level, so a change of binding energy between faces includes that of their potentials, and spectra wouldn't show it as it stands. Members can differ in their site and coverage, and their own records have the known errors."], "members": [{"member": "Al", "note": "1s of O in AlClHO, bonded to H and Al, and to Zn of the surface; its sort is unchecked against measurements", "r²SCAN": 536.67, "HSE06": 536.65, "PBEsol": 536.62}, {"member": "B", "note": "1s of O in BClHO, bonded to H and B; its sort is unchecked against measurements", "r²SCAN": 536.83, "HSE06": 536.84, "PBEsol": 536.74}, {"member": "In", "note": "1s of O in ClHInO, bonded to H and In, and to Ga of the surface; its sort is unchecked against measurements", "r²SCAN": 535.82, "HSE06": 535.81, "PBEsol": 535.82}], "agreement": {"margin": 0.1, "all methods": {"on_each_member's_sign": {"agree": 3, "disagree": 0}, "on_each_pair's_order": {"agree": 3, "disagree": 0}}, "HSE06 against r²SCAN": {"on_each_member's_sign": {"agree": 3, "disagree": 0}, "on_each_pair's_order": {"agree": 3, "disagree": 0}, "mean_difference": -0.00667, "mean_absolute_difference_as_percent_of_the_mean_size": 0.0, "mean_absolute_difference_in_changes_between_members_as_percent_of_their_mean_size": 3.0}, "PBEsol against r²SCAN": {"on_each_member's_sign": {"agree": 3, "disagree": 0}, "on_each_pair's_order": {"agree": 3, "disagree": 0}, "mean_difference": -0.0467, "mean_absolute_difference_as_percent_of_the_mean_size": 0.0, "mean_absolute_difference_in_changes_between_members_as_percent_of_their_mean_size": 8.9}}}, {"quantity": "Cl 2p3/2 binding energy from the clean face's vacuum level, in eV", "methods_and_checks": ["Plane-wave PAW DFT in VASP 6.6.1, as the difference of total energies with and without a core hole, corrected on a surface for the hole's periodic images. Each functional takes the same structure, which r²SCAN+rVV10 in our DFT code relaxed, mostly from a learned potential's proposal. Each element's binding energies are tied to one measured line, so the functionals' agreement on their size shows little, and it's their changes between members that test them. The runs have a frozen core, and on our test molecules r²SCAN's 2p shifts of Al, Si, P and S were on average 6 to 7% larger than all-electron PySCF's, by up to 0.6 eV, and some metals' were off by as large a share or more. A small shift whose initial- and final-state parts nearly cancel can be off by a larger one. A member with unlike atoms of an element gives the sort that its note names. Unless the quantity names an element, that atom can be of another element from one member to the next, as the one that binds comes first. Outside metals each face has its own zero, its vacuum level, so a change of binding energy between faces includes that of their potentials, and spectra wouldn't show it as it stands. Members can differ in their site and coverage, and their own records have the known errors."], "members": [{"member": "Al", "note": "2p3/2 of Cl in AlClHO, bonded to Al; its sort is unchecked against measurements", "r²SCAN": 203.55, "HSE06": 203.57, "PBEsol": 203.55}, {"member": "B", "note": "2p3/2 of Cl in BClHO, bonded to B; its sort is unchecked against measurements", "r²SCAN": 204.3, "HSE06": 204.35, "PBEsol": 204.26}, {"member": "In", "note": "2p3/2 of Cl in ClHInO, bonded to In; its sort is unchecked against measurements", "r²SCAN": 203.53, "HSE06": 203.57, "PBEsol": 203.53}], "agreement": {"margin": 0.1, "all methods": {"on_each_member's_sign": {"agree": 3, "disagree": 0}, "on_each_pair's_order": {"agree": 2, "disagree": 0, "too_close_to_tell": 1}}, "HSE06 against r²SCAN": {"on_each_member's_sign": {"agree": 3, "disagree": 0}, "on_each_pair's_order": {"agree": 2, "disagree": 0, "too_close_to_tell": 1}, "mean_difference": 0.0367, "mean_absolute_difference_as_percent_of_the_mean_size": 0.0, "mean_absolute_difference_in_changes_between_members_as_percent_of_their_mean_size": 3.9}, "PBEsol against r²SCAN": {"on_each_member's_sign": {"agree": 3, "disagree": 0}, "on_each_pair's_order": {"agree": 2, "disagree": 0, "too_close_to_tell": 1}, "mean_difference": -0.0133, "mean_absolute_difference_as_percent_of_the_mean_size": 0.0, "mean_absolute_difference_in_changes_between_members_as_percent_of_their_mean_size": 5.2}}}, {"quantity": "shift from the substrate's own line, of a surface atom that the species has changed, in eV", "methods_and_checks": ["Plane-wave PAW DFT in VASP 6.6.1, as the difference of total energies with and without a core hole, corrected on a surface for the hole's periodic images. Each functional takes the same structure, which r²SCAN+rVV10 in our DFT code relaxed, mostly from a learned potential's proposal. Each element's binding energies are tied to one measured line, so the functionals' agreement on their size shows little, and it's their changes between members that test them. The runs have a frozen core, and on our test molecules r²SCAN's 2p shifts of Al, Si, P and S were on average 6 to 7% larger than all-electron PySCF's, by up to 0.6 eV, and some metals' were off by as large a share or more. A small shift whose initial- and final-state parts nearly cancel can be off by a larger one. A member with unlike atoms of an element gives the sort that its note names. Unless the quantity names an element, that atom can be of another element from one member to the next, as the one that binds comes first. Outside metals each face has its own zero, its vacuum level, so a change of binding energy between faces includes that of their potentials, and spectra wouldn't show it as it stands. Members can differ in their site and coverage, and their own records have the known errors."], "members": [{"member": "Al", "note": "1s of surface O bonded to 2 Zn, and to Al of the species; its sort is unchecked against measurements", "r²SCAN": 0.24, "HSE06": 0.2, "PBEsol": 0.26}, {"member": "B", "note": "1s of surface O bonded to In, and to B of the species; its sort is unchecked against measurements", "r²SCAN": 0.93, "HSE06": 0.96, "PBEsol": 0.88}, {"member": "In", "note": "2p3/2 of surface Ga bonded to 4 O, and to O of the species; its sort is unchecked against measurements", "r²SCAN": 0.01, "HSE06": 0.03, "PBEsol": 0.06}], "agreement": {"margin": 0.1, "all methods": {"on_each_member's_sign": {"agree": 2, "disagree": 0, "too_close_to_tell": 1}, "on_each_pair's_order": {"agree": 3, "disagree": 0}}, "HSE06 against r²SCAN": {"on_each_member's_sign": {"agree": 2, "disagree": 0, "too_close_to_tell": 1}, "on_each_pair's_order": {"agree": 3, "disagree": 0}, "mean_difference": 0.00333, "mean_absolute_difference_as_percent_of_the_mean_size": 7.6, "mean_absolute_difference_in_changes_between_members_as_percent_of_their_mean_size": 7.6}, "PBEsol against r²SCAN": {"on_each_member's_sign": {"agree": 2, "disagree": 0, "too_close_to_tell": 1}, "on_each_pair's_order": {"agree": 3, "disagree": 0}, "mean_difference": 0.00667, "mean_absolute_difference_as_percent_of_the_mean_size": 10.2, "mean_absolute_difference_in_changes_between_members_as_percent_of_their_mean_size": 10.9}}}]}